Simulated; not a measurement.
{"formula": "PtCu2Au", "space_group": "Cmmm", "property": "optical response and colour of a metal", "method": {"name": "r²SCAN", "program": "dft", "known_error": "In our tests on 21 metals, its reflectance near 633 nm missed the measured one by 4 percentage points in the median, but by 19 to 28 in copper, TiN and AuAl₂, and in an earlier test by 38 in VN."}, "notes": ["The spectrum is that of independent particles, without local fields or spin–orbit coupling. The free electrons' damping isn't calculated, but taken as 0.1 eV. The transitions between bands are smeared by 0.1 eV, and their lifetimes, which would smooth peaks and dips, are left out.", "A reflectance is a flat surface's at normal incidence, and the colour is that of its mirror reflection in daylight. They and ε are means over polarisations. The film is free-standing and has that mean ε, and the sunlight is AM1.5G. The sphere is far smaller than the wavelength, and a value for a range is a mean over photon energy.", "r²SCAN puts the filled d bands of Cu and Au too high, so any transitions from them begin too low, in a true metal by some tenths of an eV.", "The lowest plasmon is taken as the first energy at which ε₁ rises through zero with an ε₂ under 2, or under 5 if that zero is sharp."], "caution": "The crystal's structure or ground state is in some doubt; see the notes after the results.", "values": {"unscreened_plasma_energy_of_free_electrons_eV": 6.41, "least_unscreened_plasma_energy_over_polarisations_eV": 6.28, "polarisation_of_plasmon_and_onset": "none, as they are those of the mean ε", "lowest_plasmon_eV": null, "interband_onset_eV": null, "reflectance_percent": {"450 nm": 57, "550 nm": 64, "633 nm": 67, "650 nm": 67}, "permittivity_at_633_nm": {"ε1": -11, "ε2": 22}, "interband_ε2": {"0.5 eV": 44, "0.75 eV": 30, "1 eV": 25, "1.25 eV": 24, "1.5 eV": 26, "2 eV": 21, "3 eV": 9.7, "5 eV": 5.8}, "plasmonic_quality_−ε1/ε2_at_633_nm": 0.49, "colour_CIELAB": {"L*": 84, "a*": 0, "b*": 6, "C*": 6}, "sunlight_absorbed_by_an_opaque_piece_percent": 33, "daylight_through_a_10_nm_film_percent": 24, "width_of_hyperbolic_range_eV": 0.0, "absorption_of_a_small_sphere_in_water_um2_per_um3": {"400 to 700 nm": 19, "700 to 1350 nm": 4.6}, "mean_interband_ε2_from_800_to_2500_nm": 28}, "structure": {"cell": {"a": 5.617, "b": 7.006, "c": 2.832}, "sites": [["Pt", "2a", 0, 0, 0], ["Cu", "4f", 0.25, 0.25, 0.5], ["Au", "2b", 0.5, 0, 0]], "relaxed_in": "r²SCAN", "starting_structure": "a calculated one from the Alexandria database"}, "ground_state": {"method": "r²SCAN", "program": "dft", "energy_above_hull_meV_per_atom": 0, "magnetic_order": "none"}, "notes_on_the_results": {"notes": ["The free electrons' plasma energy is 6.41 eV (6.3 along a, 6.6 along b and 6.4 along c). The mean ε₁ first rises through zero at 6.24 eV, but with an ε₂ of 4.6 that is too damped to count as a plasmon. With such a loss a zero counts only if its width is under a fifth of its energy, and this one's width is more than that energy. The mean ε has no plasmon up to 24 eV.", "The mean ε₂ of the transitions between bands is already over 1 at 0.3 eV, the lowest energy that is looked at, so no onset is given.", "At 633 nm, depending on the polarisation, it reflects 68% along a, 69% along b and 64% along c, a contrast of 5 points.", "The absorption of a small sphere of it in water has no strong, clear peak between 0.5 and 5 eV, but rises to 78 μm² per μm³ by 5 eV. The sphere's plasmon needs ε₁ near −3.5 and a small ε₂.", "From 5.59 eV to 7.89 eV, ε₁ is negative for one polarisation and positive for another. But to count as hyperbolic it has to be larger in size than ε₂ in both, and no such range is 0.05 eV wide. Within that stretch it comes nearest at 6.12 eV, where ε is −0.66 + 4.6i along a, 0.59 + 4.2i along b and −0.12 + 5.1i along c.", "The remaining notes are on the crystal's structure and ground state.", "Learned potentials relaxed some other structures of this formula and put them higher, and DFT didn't calculate them, so one may still be lower."]}, "run_times": {"this_property": ["r²SCAN single point with independent-particle optics (4 atoms, 1,024 k-points, 62 bands, k·p interpolation between the k-points): 64 s on 4 vCPUs (AMD EPYC)."]}}